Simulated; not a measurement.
{"formula": "Hf4BiSbAs2", "space_group": "P-6m2", "property": "electric field gradients and quadrupole couplings", "method": {"name": "r²SCAN", "program": "dft", "known_error": "In our tests on 74 crystals, 83 quadrupole couplings of various elements lay typically 10% from the measured ones, and within 25% four times in five, though small ones can be far off."}, "notes": ["The gradients are for atoms at rest. Vzz is the tensor's principal value of largest size. A coupling is the size of eQVzz/h, for the isotope's tabulated quadrupole moment Q (Stone, IAEA, INDC(NDS)-0833, 2021, and for Bi arXiv:2503.19488). A site's number counts its element's sites in the structure's order. The gradients are calculated with harder PAW data than usual, which can change the gradients at elements other than Bi by about a tenth.", "Spin–orbit coupling is left out, which can move the gradients at and beside Hf, Bi and Sb. In our tests it moved some heavy elements' by next to nothing, and Bi's in Bi₂Se₃ by over half."], "caution": "Some of these results are doubtful; see the notes after them.", "structure": {"cell": {"a": 3.92, "c": 13.238}, "sites": [["Hf", "2g", 0, 0, 0.3591], ["Hf", "2h", "1/3", "2/3", 0.1486], ["Bi", "1a", 0, 0, 0], ["Sb", "1d", "1/3", "2/3", 0.5], ["As", "2i", "2/3", "1/3", 0.253]], "relaxed_in": "r²SCAN", "starting_structure": "a calculated one from the Open Quantum Materials Database"}, "values": {"sites": {"Hf1": {"Vzz_1e21_V_per_m2": -6.39, "asymmetry": 0.0, "isotope": "177Hf", "quadrupole_coupling_size_MHz": 521, "highest_NQR_line_MHz": 112}, "Hf2": {"Vzz_1e21_V_per_m2": -4.34, "asymmetry": 0.0, "isotope": "177Hf", "quadrupole_coupling_size_MHz": 354, "highest_NQR_line_MHz": 75.8}, "Bi": {"Vzz_1e21_V_per_m2": -7.73, "asymmetry": 0.0, "Vzz_axis": "along c", "isotope": "209Bi", "quadrupole_coupling_size_MHz": 78.9, "highest_NQR_line_MHz": 13.1}, "Sb": {"Vzz_1e21_V_per_m2": -3.61, "asymmetry": 0.0, "isotope": "121Sb", "quadrupole_coupling_size_MHz": 47.4, "highest_NQR_line_MHz": 14.2}, "As": {"Vzz_1e21_V_per_m2": 0.93, "asymmetry": 0.0, "isotope": "75As", "quadrupole_coupling_size_MHz": 7.0, "highest_NQR_line_MHz": 3.5}}}, "ground_state": {"method": "r²SCAN", "program": "dft", "energy_above_hull_meV_per_atom": 0, "magnetic_order": "none"}, "notes_on_the_results": {"notes": ["By Löwdin's projections, Bi's p orbital along the axis of Vzz holds 1.27 electrons, and the two across it 1.21 each on average. These counts move charge from anions to cations, so they compare only between sites with like neighbours, and to about 0.03 electron. In our tests an imbalance of under 0.2 electron followed the gradient poorly.", "At Hf1, Hf2, Sb and As, a coarser mesh of k-points may change the gradient by up to a quarter, or by 0.04 × 10²¹ V/m² where it is small."]}, "run_times": {"this_property": ["r²SCAN single point with electric field gradients (8 atoms, 3,087 k-points, 800 eV cutoff): 70 s on 16 vCPUs (AMD EPYC).", "r²SCAN single point with electric field gradients (8 atoms, 1,280 k-points, 800 eV cutoff): 1.9 min on 4 vCPUs (AMD EPYC).", "r²SCAN single point (8 atoms, 676 k-points): 38 s on 4 vCPUs (AMD EPYC).", "Together these used 29 vCPU-minutes."]}}